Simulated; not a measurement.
{"formula": "SrP5", "space_group": "P2_1/m", "property": "plasma frequency and Fermi velocity", "method": {"name": "r²SCAN", "program": "The DFT code and BoltzTraP2 26.3.1", "known_error": "In our tests on 28 metals, its plasma frequencies missed the measured ones by 13% in the median and were mostly too high, most of all in the magnets Fe and FeSn, at 1.7 and 2.6 times the measured."}, "notes": ["BoltzTraP2 interpolated the bands from 584 irreducible k-points. The sums over the Fermi surface are at 300 K, without spin–orbit coupling. The plasma frequency is Drude's, unscreened. All electrons are taken to have one mean free path λ, which isn't calculated. Correlations that make electrons heavier are left out."], "values": {"plasma_frequency_eV": 1.93, "rms_fermi_velocity_1e5_m_per_s": 2.96, "resistivity_times_mean_free_path_1e-16_ohm_m2": 42.4, "lowest_plasma_frequency_eV": 0.91, "highest_plasma_frequency_eV": 2.53, "resistivity_times_mean_free_path_along_best_axis_1e-16_ohm_m2": 27.7, "resistivity_times_mean_free_path_along_worst_axis_1e-16_ohm_m2": 127}, "structure": {"cell": {"a": 5.131, "b": 9.71, "c": 5.655, "beta": 104.8}, "sites": [["Sr", "2e", 0.0599, 0.25, 0.3755], ["P", "2e", 0.2995, 0.25, 0.9275], ["P", "4f", 0.3258, 0.5557, 0.4043], ["P", "4f", 0.387, 0.5919, 0.0356]], "relaxed_in": "r²SCAN", "starting_structure": "a calculated one from the Alexandria database"}, "ground_state": {"method": "r²SCAN", "program": "dft", "energy_above_hull_meV_per_atom": 58, "magnetic_order": "none"}, "notes_on_the_results": {"notes": ["The plasma frequency is 2.53 eV along b, 2.00 along a and 0.91 normal to the ab plane, with a root mean square of 1.93. On their own k-mesh, these sums have 0.37 states per eV and atom at the Fermi level.", "The resistivity times λ is 27.7 × 10⁻¹⁶ Ω m² along b, 37.4 along a and 127 normal to the ab plane, with a harmonic mean of 42.4."]}, "run_times": {"this_property": ["r²SCAN single point with band energies, 5 runs (12 atoms, 168 k-points): from 10 s (bands at 90 k-points) to 19 s (bands at 320 k-points) on 16 vCPUs (AMD EPYC), summing to 72 s.", "BoltzTraP2, band interpolation and Boltzmann transport, 3 runs (12 atoms, 2 bands): from 3 s (90 irreducible k-points) to 4 s (584 irreducible k-points) on 4 vCPUs (AMD EPYC), summing to 11 s.", "Together these used 20 vCPU-minutes."]}}